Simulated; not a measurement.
{"formula": "Y5GeTe5", "space_group": "C2/m", "property": "plasma frequency and Fermi velocity", "method": {"name": "r²SCAN+rVV10", "program": "The DFT code and BoltzTraP2 26.3.1", "known_error": "In our tests on 28 metals, its plasma frequencies missed the measured ones by 13% in the median and were mostly too high, most of all in the magnets Fe and FeSn, at 1.7 and 2.6 times the measured."}, "notes": ["BoltzTraP2 interpolated the bands from 1171 irreducible k-points. The sums over the Fermi surface are at 300 K, without spin–orbit coupling. The plasma frequency is Drude's, unscreened. All electrons are taken to have one mean free path λ, which isn't calculated. Correlations that make electrons heavier are left out."], "structure": {"cell": {"a": 13.63, "b": 6.091, "c": 8.575, "beta": 108.66}, "sites": [["Y", "2a", 0, 0, 0], ["Y", "4i", 0.3433, 0, 0.16], ["Y", "4i", 0.3439, 0, 0.6822], ["Ge", "2b", 0, 0.5, 0], ["Te", "2d", 0, 0.5, 0.5], ["Te", "4i", 0.1644, 0, 0.8258], ["Te", "4i", 0.1713, 0, 0.3365]], "relaxed_in": "r²SCAN+rVV10", "starting_structure": "a calculated one from the Alexandria database"}, "values": {"plasma_frequency_eV": 2.61, "rms_fermi_velocity_1e5_m_per_s": 5.96, "resistivity_times_mean_free_path_1e-16_ohm_m2": 43.7, "lowest_plasma_frequency_eV": 2.41, "highest_plasma_frequency_eV": 2.95, "resistivity_times_mean_free_path_along_best_axis_1e-16_ohm_m2": 35.4, "resistivity_times_mean_free_path_along_worst_axis_1e-16_ohm_m2": 51.8}, "ground_state": {"method": "r²SCAN+rVV10", "program": "dft", "energy_above_hull_meV_per_atom": 0, "magnetic_order": "none"}, "notes_on_the_results": {"notes": ["The plasma frequency is 2.95 eV along b, 2.45 at 8° from the normal to the bc plane and 2.41 at 8° from c, with a root mean square of 2.61. On their own k-mesh, these sums have 0.23 states per eV and atom at the Fermi level.", "The resistivity times λ is 35.4 × 10⁻¹⁶ Ω m² along b, 47.4 at 14° from the normal to the bc plane and 51.8 at 14° from c, with a harmonic mean of 43.7."]}, "run_times": {"this_property": ["r²SCAN+rVV10 single point with band energies, 7 runs (11 atoms, 135 k-points): from 13 s (bands at 72 k-points) to 66 s (bands at 1,171 k-points) on 16 vCPUs (AMD EPYC), summing to 3.4 min.", "BoltzTraP2, band interpolation and Boltzmann transport, 4 runs (11 atoms, 4 bands): from 3 s (72 irreducible k-points) to 8 s (1,171 irreducible k-points) on 4 vCPUs (AMD EPYC), summing to 19 s.", "Together these used 56 vCPU-minutes."]}}